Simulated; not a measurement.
{"formula": "Rb3Sn4Br12", "space_group": "Im-3", "property": "relaxed structure and formation energy", "method": {"name": "r²SCAN+rVV10", "program": "dft"}, "notes": ["A learned potential took the relaxation's first steps, and DFT finished it. No distortion of lower symmetry was looked for, except any that an order of spins or orbitals brings, so the crystal may be unstable against one.", "The values with spin–orbit coupling rest on a further run, with no atom moved. All the others leave it out.", "The hull is built from a list of measured and predicted phases of these elements, in the same method. Most of those were relaxed by a learned potential and then loosely by DFT, which in a few left the potential's cell as it was.", "The states at the Fermi level are averaged over about 0.1 eV.", "The formation energy is relative to bcc Rb, grey Sn and solid Br₂.", "Our list of phases has no other structure of this formula, so none was compared."], "caution": "Some of these results are doubtful; see the notes after them.", "values": {"formation_energy_eV_per_atom": -1.172, "energy_above_hull_meV_per_atom": 69, "cohesive_energy_eV_per_atom": 2.97, "band_gap_eV": 0.0, "states_at_fermi_level_per_eV_per_atom": 0.14, "unenhanced_sommerfeld_coefficient_mJ_per_K2_per_mol_of_atoms": 0.33, "density_g_per_cm3": 3.91, "volume_Å3_per_atom": 37.74, "magnetic_order": "none", "formation_energy_with_spin_orbit_eV_per_atom": -1.164, "band_gap_with_spin_orbit_eV": 0.0, "states_at_fermi_level_with_spin_orbit_per_eV_per_atom": 0.14, "dimensions_of_bonding": 3, "is_polar": false, "nearest_neighbours_Å": {"Sn–Br": 2.86, "Rb–Br": 3.53}, "neighbours": {"Rb": "8 Br (4 at 3.53 and 4 at 3.94 Å) [distorted RbBr₈ cube; 4 more Br at 4.45 Å]", "Sn": "6 Br at 2.86 Å [SnBr₆ octahedron]", "Br": "2 Sn at 2.86 Å (161° apart) and 2 Rb at 3.53 and 3.94 Å"}, "lowest_mixture_of_other_formulas": [{"formula": "RbSn2Br5", "space_group": "I4/mcm", "share_of_atoms": 0.684, "formation_energy_eV_per_atom": -1.161, "structure_is_from": "the Materials Project"}, {"formula": "Rb2SnBr6", "space_group": "Fm-3m", "share_of_atoms": 0.237, "formation_energy_eV_per_atom": -1.399, "structure_is_from": "the Materials Project"}, {"formula": "Rb3Sn2Br7", "space_group": "P2_1/c", "share_of_atoms": 0.079, "formation_energy_eV_per_atom": -1.453, "structure_is_by_analogy": true}], "energy_above_that_mixture_meV_per_atom": 69}, "structure": {"cell": {"a": 11.278}, "sites": [["Rb", "6b", 0, 0.5, 0.5], ["Sn", "8c", 0.25, 0.25, 0.25], ["Br", "24g", 0, 0.2256, 0.2836]], "relaxed_in": "r²SCAN+rVV10", "before_relaxation": {"source": "a calculated one from the Alexandria database", "space_group": "Im-3", "cell": {"a": 11.476}, "sites": [["Rb", "6b", 0, 0.5, 0.5], ["Sn", "8c", 0.25, 0.25, 0.25], ["Br", "24g", 0, 0.2258, 0.2834]]}}, "notes_on_the_results": {"notes": ["Through its 6 Br, Sn shares corners with 6 Sn (Sn–Br–Sn 161°). That count leaves out Rb.", "The relaxed crystal is itself among the listed phases, one from Alexandria.", "No moments survive from a start with parallel spins.", "In our runs, under 1% of the halogen-rich crystals that began from a measured structure were metals without moments. So the real crystal may distort, split its valences or take moments, and have a gap, though HSE06 seldom opened one in such a metal's own structure."], "on_the_method": {"known_error": "On compounds with a large volume per atom in our tests, it missed measured formation enthalpies by 0.06 eV per atom and volumes by 1.7% on average. Its competing phases and elements may have used any of our builds. Put on one zero, their energies agreed within 0.13 meV per atom in nine of ten, but about one magnetic run in fifty ended in another state."}}, "run_times": {"relaxation_and_ground_state": ["The learned potential PET-MAD, first guess at the structure, which DFT may not use (19 atoms): 13 s on 4 vCPUs (AMD EPYC).", "r²SCAN+rVV10 single point, 3 runs (19 atoms, 3×3×3 k-mesh): from 9 s (light settings) to 24 s (spin-polarised) on 4 vCPUs (Intel Xeon), summing to 47 s.", "r²SCAN+rVV10 relaxation, 2 runs (19 atoms): 12 s (4×4×4 k-mesh, 5 steps) and 12 s (5×5×5 k-mesh, 2 steps) on 16 vCPUs (Intel Xeon).", "r²SCAN+rVV10 single point with band energies (19 atoms, 4×4×4 k-mesh, bands at 38 k-points): 10 s on 16 vCPUs (AMD EPYC).", "r²SCAN+rVV10 single point with density of states (19 atoms, 3×3×3 k-mesh, 6×6×6 k-mesh for the density of states): 8 s on 16 vCPUs (Intel Xeon).", "r²SCAN+rVV10+SOC single point with density of states (19 atoms, 3×3×3 k-mesh, 6×6×6 k-mesh for the density of states): 16 s on 16 vCPUs (AMD EPYC).", "Together these used 19 vCPU-minutes."]}}